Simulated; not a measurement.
{"formula": "C10H9NO3S", "space_group": "P-1", "property": "effective masses", "method": {"name": "r²SCAN+rVV10 without spin–orbit coupling or phonons, as the bare bands' conductivity masses, averaged over each edge's carriers at 300 K", "program": "The DFT code and BoltzTraP2 26.3.1"}, "notes": ["A carrier's mass is the harmonic mean over directions.", "The distance to the next band is the least at one k-point, among the states within 0.1 eV of the edge.", "A density-of-states mass gives the effective density of states at 300 K, and can lie under the conductivity mass where a band isn't parabolic.", "Values are capped at 50 mₑ. A heavier mass is only rough, and the interpolation's noise can make it far too light.", "Coordinates of k are in the reciprocal axes of the conventional cell.", "The remaining notes are on the crystal's structure and ground state.", "In a crystal of molecules, the gap in r²SCAN+rVV10 was typically 35 to 45% narrower than by G₀W₀ in our tests."], "structure": {"cell": {"a": 6.839, "b": 7.857, "c": 10.145, "alpha": 104.25, "beta": 93.79, "gamma": 112.57}, "sites": [["C", "2i", 0.0897, 0.2825, 0.1349], ["C", "2i", 0.1893, 0.7694, 0.4074], ["C", "2i", 0.2096, 0.4668, 0.3877], ["C", "2i", 0.211, 0.9541, 0.4706], ["C", "2i", 0.2406, 0.6574, 0.4784], ["C", "2i", 0.2897, 0.3003, 0.0767], ["C", "2i", 0.2833, 0.0251, 0.6131], ["C", "2i", 0.3138, 0.7292, 0.62], ["C", "2i", 0.3322, 0.9136, 0.6864], ["C", "2i", 0.3731, 0.1713, 0.0654], ["H", "2i", 0.0364, 0.7259, 0.942], ["H", "2i", 0.027, 0.1548, 0.1707], ["H", "2i", 0.1761, 0.0421, 0.4138], ["H", "2i", 0.3015, 0.1694, 0.6673], ["H", "2i", 0.2989, 0.0439, 0.0992], ["H", "2i", 0.3651, 0.4282, 0.0438], ["H", "2i", 0.3552, 0.6433, 0.676], ["H", "2i", 0.3885, 0.9739, 0.7969], ["H", "2i", 0.5194, 0.1916, 0.0234], ["O", "2i", 0.1315, 0.409, 0.8074], ["O", "2i", 0.2344, 0.724, 0.1435], ["O", "2i", 0.2436, 0.341, 0.4208], ["N", "2i", 0.1308, 0.4498, 0.2532], ["S", "2i", 0.0939, 0.6409, 0.2321]], "relaxed_in": "r²SCAN+rVV10", "starting_structure": "a measured one from the Crystallography Open Database"}, "values": {"electron_mass_mₑ": 14, "electron_masses_by_direction_mₑ": {"at 3° from b": 5.3, "at 18° from the normal to the bc plane": 45, "at 8° from the normal to the ab plane": "over 50"}, "electron_density_of_states_mass_mₑ": 8.3, "effective_density_of_conduction_states_at_300_K_per_cm3": 6e+20, "conduction_bottom_at": "zone-boundary point k = (0, 0.5, −0.5)", "distance_to_the_next_conduction_band_eV": 0.1, "hole_mass_mₑ": 5.5, "hole_masses_by_direction_mₑ": {"at 23° from the normal to the ac plane": 2.4, "at 7° from [1−11]": 9.5, "at 28° from [10−1]": 36}, "hole_density_of_states_mass_mₑ": 8.5, "effective_density_of_valence_states_at_300_K_per_cm3": 6.2e+20, "valence_top_at": "near k = (0.16, −0.54, 0.37)", "distance_to_the_next_valence_band_eV": 0.02}, "ground_state": {"method": "r²SCAN+rVV10", "program": "dft", "energy_above_hull_meV_per_atom": 278, "magnetic_order": "none"}, "notes_on_the_results": {"notes": ["Electrons, whose edge lies at the zone-boundary point k = (0, 0.5, −0.5): 5.29 mₑ at 3° from b, 44.7 at 18° from the normal to the bc plane and 110 at 8° from the normal to the ab plane, with a harmonic mean of 13.6. Their density-of-states mass, with all bands and valleys, is 8.32 mₑ. At the edge's own wavevector, the next band lies 0.23 eV higher. Among the states within 0.1 eV of the edge, that vertical distance falls to about 0.10 eV.", "The valence band comes within 0.02 eV of its top at the zone-boundary point k = (0, 0.5, −0.5) too.", "The remaining notes are on the crystal's structure and ground state.", "Its volume ends 8% smaller than in the measured structure from which it began. The calculation leaves out thermal and zero-point expansion."], "on_the_method": {"known_error": "We have no test on crystals of molecules or on bands as narrow as its electrons' and holes', whose masses depend strongly on the functional, and whose real carriers often hop as small polarons."}}, "run_times": {"this_property": ["r²SCAN+rVV10 single point with band energies, 6 runs (48 atoms, 24 k-points): from 7 s (bands at 1 k-point) to 52 s (bands at 280 k-points) on 16 vCPUs, summing to 2.6 min.", "BoltzTraP2, band interpolation and Boltzmann transport (48 atoms, 8 bands, 426 irreducible k-points): 6 s on 4 vCPUs (AMD EPYC).", "Together these used 42 vCPU-minutes."]}}